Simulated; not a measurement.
{"formula": "BaPtSb", "space_group": "P-6m2", "property": "vacancy", "of": {"defect": "Pt vacancy", "charge": 0}, "method": {"name": "r²SCAN+rVV10 supercell, relaxed in a fixed cell", "program": "dft", "known_error": "In 25 pure metals the vacancy's energy was 0.3 eV from the measured one on average and up to 1.1 eV off; no alloy or metallic compound was checked, and of magnetic compounds only two oxides, whose O vacancies were 0.3 and 0.9 eV too high."}, "notes": ["It is in a supercell of 54 atoms that repeats every 9.8 Å.", "In the compound the chemical potential of Pt is at most its element's, and wherever it is lower, the vacancy costs less by as much.", "The values leave out spin–orbit coupling."], "caution": "Some of these results are doubtful; see the notes after them.", "structure": {"cell": {"a": 4.554, "c": 4.896}, "sites": [["Ba", "1a", 0, 0, 0], ["Pt", "1d", "1/3", "2/3", 0.5], ["Sb", "1f", "2/3", "1/3", 0.5]], "relaxed_in": "r²SCAN+rVV10", "starting_structure": "a calculated one from the Materials Project"}, "values": {"formation_energy_with_its_atom_put_in_its_element_eV": 1.1, "the_same_with_no_atom_moved_eV": 1.15, "element_as": "fcc Pt (space group Fm-3m)", "change_of_net_moment_muB": 0.0}, "ground_state": {"method": "r²SCAN+rVV10", "program": "dft", "energy_above_hull_meV_per_atom": 0, "magnetic_order": "none"}, "notes_on_the_results": {"notes": ["The energy with no atom moved is rough, since it adds the gain by relaxing as found on the relaxation's coarser k-points.", "Relaxing moves the nearest atoms: 3 Sb by 0.05 Å outwards.", "The final run's finer k-points raised the vacancy's energy by 0.21 eV, which is included. A learned potential (PET-OMat) gave DFT its first guess, and found no other low minimum by pushing the atoms around this vacancy.", "The remaining notes are on the crystal's structure and ground state.", "Only estimates put some other structures of this formula higher, so one may still be lower. They rest partly on a stored DFT result in the DFT code's r²SCAN, shifted by a fit to the scale of the DFT code's r²SCAN+rVV10, and partly on a structure that a learned potential relaxed, and DFT didn't."]}, "run_times": {"this_property": ["The learned potential PET-OMat, relaxations of a supercell with a vacancy (53 atoms, 1 defect position): 27 s on 16 vCPUs (AMD EPYC).", "r²SCAN+rVV10 relaxation in a fixed cell, 2 runs (12 k-points): 32 s (54 atoms, 4 steps) and 33 s (53 atoms, 5 steps) on 16 vCPUs.", "r²SCAN+rVV10 single point, 4 runs (53 atoms): from 19 s (12 k-points) to 1.7 min (150 k-points) on 16 vCPUs (AMD EPYC), summing to 3.8 min.", "r²SCAN+rVV10 single point, 2 runs (3 atoms): 9 s (6×6×6 k-mesh) and 26 s (2,700 k-points) on 4 vCPUs (AMD EPYC).", "Together these used 87 vCPU-minutes.", "Its runs, timed or not, include those on the perfect crystal, but not any shared ones behind its element's energy."]}}